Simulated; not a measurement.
{"formula": "Sr2Zn3Al2", "space_group": "C2/m", "property": "Bader charges", "method": {"name": "r²SCAN, with Bader's analysis of the density", "program": "our DFT code", "known_error": "In our tests on over 100 crystals, our DFT code's and VASP's mean charges of an element differed by 0.01 e in the median, and by about 0.3 e at most, in perchlorates, where our DFT code's match a calculation with all the electrons."}, "notes": ["Sites are numbered by element in the order of the structure's list, and are given only where an element's atoms differ by 0.05 e or more.", "A Bader charge is not an oxidation state: in a salt it's usually smaller, and in an alloy it also counts how the atoms share the space.", "Our own script averages the atoms' charges, and gives any maximum of the density on a bond between two like atoms of a non-metal or metalloid to those atoms.", "Electrons between the atoms, as in an electride, count as an atom's unless the density has a maximum there."], "structure": {"cell": {"a": 11.848, "b": 4.341, "c": 7.325, "beta": 121.68}, "sites": [["Sr", "4i", 0.3585, 0, 0.2456], ["Zn", "2a", 0, 0, 0], ["Zn", "4i", 0.1252, 0, 0.4215], ["Al", "4i", 0.3684, 0, 0.7857]], "relaxed_in": "r²SCAN", "starting_structure": "a calculated one from the Alexandria database"}, "values": {"mean_charges_e": {"Sr": 1.26, "Zn": -0.86, "Al": 0.03}, "charges_of_unlike_sites_e": {"Zn1": -0.96, "Zn2": -0.81}, "mean_basin_volumes_Å3": {"Sr": 20.9, "Zn": 25.0, "Al": 21.7}}, "ground_state": {"method": "r²SCAN", "program": "our DFT code", "energy_above_hull_meV_per_atom": 82, "magnetic_order": "none"}, "run_times": {"this_property": ["Our DFT code, r²SCAN single point with Bader charges (7 atoms, 576 k-points): 9 s on 16 vCPUs (Intel Xeon)."]}}